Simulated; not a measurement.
{"material": "amorphous SiO₂/largely crystalline HfO₂ with an oxide layer of 75% P and 25% Nb", "family": "dipole layers between amorphous silica and largely crystalline hafnia", "design": {"dopant": "Nb", "codopant": "P", "share": 75}, "added_cations_1e14_per_cm2": {"Nb": 1.81, "P": 5.44}, "method": "Learned potentials made this structure. NEP89 quenched the two films, and PET-MAD relaxed them, and then, with every mass set to 25 u, melted the middle of the stack at 5000 K, held it at 3200 K for 4.5 ps, cooled it to 1400 K in 9 ps and then to 100 K, and relaxed it. r²SCAN at 500 eV (PAW, Γ point, dipole correction) then relaxed it for up to 12 steps, towards 0.12 eV/Å. Atoms tagged 0 stayed where the potentials put them, and those tagged 2 moved as one body. The undoped stacks' and crystalline oxides' values were calculated beforehand in the DFT code, with the same PAW files. A threshold shift is the vacuum step of a blank, which is the same stack with a layer of HfO₂, less this stack's. Each film's order is measured by the strongest Bragg peak of its outermost 12 cations, which is 1 in a perfect crystal. With only that many atoms, even a glass has a sizeable peak by chance. They are mostly atoms that are held during the melt, so either film can be less ordered nearer the layer. A cell counts only if a chain of bonds to oxygen joins the silica to the hafnia. By our own rule, a bond is within 1.25 times the sum of two covalent radii, or 3.1 Å for Ag, Cd, Hg, Tl, Pb, Bi and Po. This test wasn't applied to the blank's cells, or to those of the check against measurements. In trials with P alone, no chain of bonds joined the silica to the hafnia in 3 of 16 cells. The shift of such a cell is that of two separate faces with the oxide between them, and not of a bonded gate stack.", "check_against_measurements": "This method missed its check: for six elements, differences between mean shifts were 0.32 V off, where 0.25 was allowed and predicting no change gives 0.44. That supports a large change's direction, and not its size. The other quantities are unchecked. No measured shift was compared for Nb. No measured shift was compared for P.", "limits": "There is no silicon channel, gate metal or fixed charge, and the layer was put at the interface by hand. The potentials have no explicit long-range electrostatics. PET-MAD's energies favour large dipoles more than r²SCAN's do, so it probably exaggerates differences between layers. The slab's free faces can set its gap. The melt's height is fixed by an assumed volume for each oxide, which the added thickness mostly repeats.", "zero_of_the_shifts": "The blank only adds HfO₂ to HfO₂, which should shift nothing, yet its vacuum step lies 0.26 ± 0.05 V from that of the stack with no layer, for an unknown cause. So the zero of these shifts is unsure by about that much, and those from the blank were mostly more negative than the measured ones.", "threshold_shift_of_all_cells_V": {"mean": -0.595, "standard_error": 0.086, "cells": 114, "mean_from_the_stack_with_no_layer": -0.318}, "r2SCAN": {"vacuum_step_hafnia_less_silica_eV": -0.805, "slab_gap_eV": 3.264, "highest_filled_state_shares": {"O": 0.95, "Si": 0.0, "Hf": 0.05, "P": 0.0, "Nb": 0.0}, "lowest_empty_state_shares": {"O": 0.33, "Si": 0.0, "Hf": 0.03, "P": 0.02, "Nb": 0.62}, "threshold_shift_V": -0.623, "largest_force_left_eV_per_angstrom": 0.085, "dopants": {"Nb": {"effective_coordination_number": 4.74, "oxygen_bond_angstrom": 1.932, "share_of_its_oxygens_on_Si": 0.0, "share_of_its_oxygens_on_Hf": 0.3}, "P": {"effective_coordination_number": 3.86, "oxygen_bond_angstrom": 1.532, "share_of_its_oxygens_on_Si": 0.18, "share_of_its_oxygens_on_Hf": 0.36}}, "strongest_Bragg_peak_of_the_outermost": {"Hf": 1.0, "Si": 0.46}, "fewest_bonds_to_cut_to_part_the_films": 3, "Si_O_Si_bridges": 46, "oxygens_on_one_Si": 4, "O_O_bonds": 0}, "structure_from_the_learned_potentials": {"cell_angstrom": [10.5, 10.5, 30.0], "elements": "O Si Si Si O O O Si O O O Si Si O Si O Si Si Si O Si O O Si O O O Si Si O O O O O Si O O Si O O Si O O O O Si O O Si O O O O Si O Si O O O Si Si O O Si O O O O O O O O O O O O O O O Hf O O O Hf O O O Hf O O Hf O Hf O O O O Hf O O O Hf O O Hf O O Hf Hf Hf O O O Hf O Hf O O O O O Hf Hf Hf Hf O O O Hf Hf O O Hf O O O Hf Hf Hf O Hf O O O O P O O O Nb Nb O O O O O O P O O O P O O O P O O P O P O", "tags": "0011110000011011100100011010011000111010011111001101010011111000110111101221211111121212122121112112222112212112212122121212211112221222112122211111111111111111111111111111", "positions_angstrom": [[3.377, 3.662, 5.78], [4.443, 4.417, 6.764], [7.186, 6.602, 8.927], [3.531, 9.056, 11.765], [7.681, 7.066, 12.078], [1.332, 6.752, 12.1], [4.053, 10.207, 8.228], [3.452, 9.07, 7.226], [10.32, 10.194, 5.593], [0.429, 7.787, 6.877], [9.6, 4.135, 7.091], [2.744, 6.568, 12.868], [4.806, 0.291, 9.511], [0.727, 4.237, 5.136], [3.054, 2.209, 13.684], [4.107, 1.711, 9.738], [0.826, 8.041, 11.229], [1.226, 7.245, 8.225], [0.24, 4.218, 8.21], [4.446, 2.883, 13.242], [5.361, 7.169, 6.708], [0.87, 9.965, 8.048], [9.397, 2.346, 5.103], [8.333, 8.25, 11.163], [0.788, 1.186, 9.97], [4.699, 8.564, 6.322], [8.216, 1.96, 10.731], [9.644, 3.925, 5.504], [10.428, 0.563, 8.723], [1.956, 9.214, 11.443], [9.038, 10.467, 9.274], [4.219, 6.012, 6.641], [7.773, 5.666, 7.736], [6.551, 6.678, 5.716], [1.32, 2.256, 11.088], [6.005, 5.104, 12.632], [9.922, 3.774, 9.538], [0.819, 9.331, 6.548], [8.334, 9.963, 14.8], [2.749, 7.837, 8.063], [1.814, 3.294, 5.983], [8.2, 7.681, 9.614], [2.219, 1.735, 12.379], [3.827, 7.498, 12.065], [3.876, 9.761, 13.192], [4.656, 4.272, 12.4], [6.019, 4.172, 6.371], [0.948, 5.666, 8.321], [7.811, 0.455, 10.212], [6.404, 0.52, 9.396], [9.992, 1.498, 7.47], [9.853, 8.48, 11.661], [1.41, 1.772, 5.572], [3.752, 3.276, 9.698], [2.364, 9.515, 6.097], [7.235, 5.285, 6.226], [3.314, 5.084, 12.815], [2.209, 3.349, 10.256], [0.717, 7.746, 9.661], [9.2, 3.267, 10.923], [7.207, 5.562, 11.659], [4.112, 3.984, 8.288], [5.928, 7.349, 8.236], [10.37, 1.303, 5.889], [6.685, 5.642, 10.121], [10.5, 2.857, 11.811], [1.483, 3.366, 7.581], [7.633, 9.727, 11.28], [4.505, 9.755, 10.724], [8.404, 4.458, 11.656], [4.65, 3.976, 10.824], [8.346, 4.826, 5.11], [8.753, 1.5, 21.244], [3.384, 5.436, 23.08], [10.383, 0.185, 23.077], [8.667, 6.766, 21.13], [6.883, 7.963, 22.89], [9.786, 3.964, 18.606], [3.4, 7.174, 19.14], [3.329, 8.303, 20.842], [5.163, 6.842, 21.138], [1.591, 1.586, 21.144], [8.553, 0.666, 17.429], [10.384, 3.962, 24.466], [10.355, 9.534, 19.257], [8.632, 2.668, 24.837], [0.075, 6.584, 19.181], [1.634, 1.299, 23.359], [5.081, 1.643, 21.258], [5.133, 7.921, 24.845], [3.384, 3.961, 24.462], [6.913, 1.702, 19.451], [5.136, 1.298, 23.36], [10.296, 1.596, 19.116], [1.689, 6.912, 21.266], [0.78, 8.669, 14.856], [3.382, 2.71, 22.876], [8.602, 0.249, 19.628], [4.945, 4.165, 20.937], [1.638, 5.108, 24.896], [3.384, 0.183, 23.074], [8.634, 6.554, 23.377], [1.633, 2.668, 24.83], [6.788, 4.67, 19.397], [1.484, 0.205, 19.6], [8.634, 10.365, 24.893], [10.385, 5.438, 23.084], [6.898, 8.312, 20.845], [10.383, 9.218, 24.472], [10.312, 2.958, 20.74], [5.589, 6.352, 17.444], [5.134, 2.667, 24.832], [10.376, 2.713, 22.878], [8.65, 5.557, 19.401], [5.134, 5.107, 24.895], [10.46, 8.033, 20.762], [10.375, 7.965, 22.891], [8.631, 7.922, 24.852], [7.039, 8.398, 16.849], [6.882, 2.711, 22.877], [5.184, 9.372, 21.144], [8.633, 1.301, 23.362], [6.772, 3.133, 20.793], [5.136, 6.55, 23.373], [6.885, 3.96, 24.465], [2.146, 0.588, 17.562], [1.544, 9.356, 21.103], [6.848, 9.729, 19.289], [5.223, 0.372, 19.718], [3.384, 9.216, 24.469], [6.886, 5.436, 23.082], [1.635, 10.363, 24.89], [1.898, 6.072, 18.414], [5.133, 10.363, 24.891], [1.631, 7.922, 24.844], [8.636, 5.109, 24.897], [5.0, 5.68, 19.457], [3.149, 3.247, 20.776], [6.884, 9.216, 24.471], [1.395, 4.138, 20.737], [1.634, 6.551, 23.374], [6.885, 0.183, 23.077], [3.382, 7.961, 22.888], [8.666, 4.097, 20.933], [3.286, 4.666, 19.06], [1.951, 8.018, 15.428], [3.263, 2.732, 16.798], [3.198, 9.105, 15.568], [3.389, 0.981, 14.749], [9.42, 2.508, 17.402], [7.279, 10.286, 16.059], [8.977, 2.725, 15.456], [7.06, 7.195, 19.14], [5.442, 9.953, 15.109], [1.848, 4.795, 16.67], [4.74, 0.792, 17.569], [6.725, 1.631, 15.602], [3.383, 1.435, 17.708], [7.628, 3.243, 17.27], [3.377, 9.912, 19.539], [2.184, 3.241, 14.654], [6.95, 7.03, 17.536], [6.776, 4.096, 14.969], [0.743, 2.557, 16.572], [3.37, 1.968, 19.178], [7.426, 3.02, 15.701], [8.187, 6.161, 17.355], [1.912, 7.405, 16.821], [1.942, 3.385, 16.184], [8.652, 9.292, 21.064], [4.026, 10.057, 14.68], [2.633, 6.962, 14.453]]}, "structure_after_r2SCAN": {"cell_angstrom": [10.5, 10.5, 30.0], "elements": "O Si Si Si O O O Si O O O Si Si O Si O Si Si Si O Si O O Si O O O Si Si O O O O O Si O O Si O O Si O O O O Si O O Si O O O O Si O Si O O O Si Si O O Si O O O O O O O O O O O O O O O Hf O O O Hf O O O Hf O O Hf O Hf O O O O Hf O O O Hf O O Hf O O Hf Hf Hf O O O Hf O Hf O O O O O Hf Hf Hf Hf O O O Hf Hf O O Hf O O O Hf Hf Hf O Hf O O O O P O O O Nb Nb O O O O O O P O O O P O O O P O O P O P O", "tags": "0011110000011011100100011010011000111010011111001101010011111000110111101221211111121212122121112112222112212112212122121212211112221222112122211111111111111111111111111111", "positions_angstrom": [[3.377, 3.662, 5.78], [4.443, 4.417, 6.764], [7.198, 6.617, 8.92], [3.537, 9.095, 11.719], [7.724, 7.097, 12.063], [1.327, 6.827, 12.115], [4.053, 10.207, 8.228], [3.452, 9.07, 7.226], [10.32, 10.194, 5.593], [0.429, 7.787, 6.877], [9.6, 4.135, 7.091], [2.762, 6.63, 12.835], [4.816, 0.317, 9.492], [0.727, 4.237, 5.136], [3.071, 2.265, 13.624], [4.098, 1.724, 9.727], [0.832, 8.093, 11.211], [1.226, 7.245, 8.225], [0.24, 4.218, 8.21], [4.465, 2.945, 13.203], [5.361, 7.169, 6.708], [0.87, 9.965, 8.048], [9.397, 2.346, 5.103], [8.34, 8.289, 11.139], [0.789, 1.2, 9.956], [4.699, 8.564, 6.322], [8.217, 1.979, 10.723], [9.644, 3.925, 5.504], [10.428, 0.563, 8.723], [1.97, 9.262, 11.366], [9.037, 10.478, 9.272], [4.219, 6.012, 6.641], [7.773, 5.666, 7.736], [6.551, 6.678, 5.716], [1.318, 2.274, 11.069], [5.965, 5.212, 12.582], [9.908, 3.79, 9.532], [0.819, 9.331, 6.548], [8.436, 10.102, 14.655], [2.749, 7.837, 8.063], [1.814, 3.294, 5.983], [8.202, 7.716, 9.59], [2.248, 1.753, 12.328], [3.831, 7.534, 11.987], [3.836, 9.787, 13.154], [4.65, 4.336, 12.363], [6.019, 4.172, 6.371], [0.948, 5.666, 8.321], [7.807, 0.482, 10.199], [6.411, 0.558, 9.364], [9.992, 1.498, 7.47], [9.86, 8.556, 11.618], [1.41, 1.772, 5.572], [3.745, 3.288, 9.694], [2.364, 9.515, 6.097], [7.235, 5.285, 6.226], [3.293, 5.132, 12.756], [2.199, 3.372, 10.233], [0.71, 7.74, 9.656], [9.195, 3.287, 10.924], [7.222, 5.599, 11.659], [4.112, 3.984, 8.288], [5.928, 7.349, 8.236], [10.37, 1.303, 5.889], [6.718, 5.664, 10.117], [10.504, 2.877, 11.797], [1.483, 3.366, 7.581], [7.616, 9.753, 11.261], [4.544, 9.792, 10.712], [8.397, 4.471, 11.668], [4.651, 4.003, 10.796], [8.346, 4.826, 5.11], [8.776, 1.725, 21.064], [3.407, 5.666, 22.899], [10.406, 0.415, 22.896], [8.671, 6.987, 20.962], [6.906, 8.193, 22.709], [9.804, 4.154, 18.438], [3.415, 7.342, 18.968], [3.364, 8.5, 20.657], [5.2, 7.059, 20.94], [1.624, 1.803, 20.966], [8.605, 0.838, 17.264], [10.407, 4.192, 24.284], [10.383, 9.735, 19.088], [8.655, 2.898, 24.656], [0.07, 6.778, 19.032], [1.656, 1.528, 23.178], [5.092, 1.867, 21.066], [5.156, 8.15, 24.664], [3.407, 4.19, 24.281], [6.948, 1.903, 19.28], [5.158, 1.527, 23.178], [10.325, 1.793, 18.954], [1.717, 7.114, 21.069], [0.965, 8.857, 14.67], [3.405, 2.939, 22.695], [8.627, 0.446, 19.466], [4.978, 4.382, 20.771], [1.66, 5.338, 24.715], [3.406, 0.412, 22.893], [8.657, 6.784, 23.196], [1.656, 2.898, 24.649], [6.818, 4.854, 19.212], [1.518, 0.406, 19.434], [8.657, 10.594, 24.712], [10.407, 5.668, 22.903], [6.927, 8.51, 20.658], [10.406, 9.447, 24.291], [10.341, 3.172, 20.568], [5.624, 6.549, 17.271], [5.157, 2.897, 24.65], [10.399, 2.943, 22.697], [8.677, 5.765, 19.231], [5.157, 5.337, 24.714], [10.476, 8.247, 20.583], [10.398, 8.194, 22.71], [8.654, 8.151, 24.671], [7.109, 8.556, 16.662], [6.905, 2.941, 22.696], [5.219, 9.591, 20.973], [8.656, 1.531, 23.181], [6.806, 3.341, 20.614], [5.159, 6.779, 23.192], [6.908, 4.19, 24.284], [2.184, 0.753, 17.388], [1.574, 9.561, 20.922], [6.877, 9.921, 19.103], [5.254, 0.567, 19.547], [3.407, 9.446, 24.288], [6.909, 5.666, 22.901], [1.658, 10.593, 24.709], [1.91, 6.215, 18.318], [5.156, 10.593, 24.71], [1.654, 8.151, 24.663], [8.658, 5.339, 24.716], [5.036, 5.869, 19.275], [3.196, 3.44, 20.595], [6.907, 9.445, 24.29], [1.432, 4.346, 20.493], [1.657, 6.78, 23.192], [6.908, 0.413, 22.896], [3.404, 8.191, 22.707], [8.698, 4.321, 20.76], [3.346, 4.826, 18.873], [2.044, 8.147, 15.341], [3.31, 2.893, 16.633], [3.334, 9.17, 15.562], [3.418, 1.046, 14.688], [9.454, 2.686, 17.251], [7.364, 10.442, 15.897], [9.071, 2.875, 15.288], [7.136, 7.387, 18.945], [5.527, 10.087, 14.94], [1.892, 4.959, 16.513], [4.779, 0.962, 17.388], [6.812, 1.779, 15.385], [3.422, 1.594, 17.538], [7.668, 3.398, 17.056], [3.41, 10.094, 19.365], [2.173, 3.332, 14.523], [7.0, 7.194, 17.346], [6.906, 4.248, 14.738], [0.791, 2.725, 16.486], [3.406, 2.136, 19.002], [7.519, 3.162, 15.483], [8.216, 6.304, 17.157], [1.873, 7.549, 16.723], [1.976, 3.544, 16.051], [8.672, 9.511, 20.897], [4.083, 10.134, 14.614], [2.726, 7.046, 14.417]]}, "notes_on_the_results": {"note": "This is one small cell. Its step scatters from cell to cell by 0.6 to 1.2 V, depending on the layer, so only the mean of many is a prediction. A state's shares are as the DFT code divides it among the atoms, and another division would give other shares. In 30 of the 114 cells in the mean, cutting 3 bonds or fewer would part the two films. The other 84 have a mean shift of −0.62 ± 0.10 V."}, "run_times": ["melt and quench of 2 cells with the learned potential PET-MAD, 64 runs (172 atoms): 2,128 to 6,033 s each on 4 vCPUs (AMD EPYC, Intel Xeon).", "r²SCAN relaxation, 127 runs (172 atoms): 105 to 955 s each on 16 vCPUs (AMD EPYC, Intel Xeon).", "HSE06 single point, 3 runs (172 atoms): 422 to 523 s each on 16 vCPUs (AMD EPYC, Intel Xeon)."]}